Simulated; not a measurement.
{"formula": "U2(PO4)3", "space_group": "Cc", "property": "effective masses", "method": {"name": "r²SCAN+U without spin–orbit coupling or phonons, as the bare bands' conductivity masses, averaged over each edge's carriers at 300 K", "program": "The DFT code and BoltzTraP2 26.3.1"}, "notes": ["A carrier's mass is the harmonic mean over directions.", "The distance to the next band is the least at one k-point, among the states within 0.1 eV of the edge.", "A density-of-states mass is that of one band with both spins which would hold as many carriers.", "The moments are held in their order, which a real crystal may have lost at 300 K. Another order, even of nearly the same energy, can halve or double a heavy mass.", "These masses can depend strongly on the U, and with the same U two codes differed by a quarter in one of our tests. Real carriers in such a crystal may hop as small polarons, which are left out.", "In reality an actinide's 5f bands are much changed by spin–orbit coupling and by correlation, which are left out, so the figures for any edge that is made of them are only a rough guide.", "Coordinates of k are in the reciprocal axes of the conventional cell.", "The remaining notes are on the crystal's structure and ground state.", "The crystal's structure is within 0.1 Å of space group R3c.", "The ground state's moments on uranium are the spins alone, without the orbital moments that spin–orbit coupling brings. The real moments on uranium, and their order, may be quite different, or they may vanish.", "The ground state's two gaps alone don't show whether spin–orbit coupling has inverted the bands.", "In our tests on UO₂, CeO₂ and CeF₃, the gap in r²SCAN+U was about 1 to 3 eV too narrow (against the measured gaps in Chen and Kaltsoyannis, J. Phys. Chem. C 126, 11426, 2022; Lukens et al., Chemical Science, 2023; and Itoh et al., Journal of Luminescence, 2009).", "With spin–orbit coupling a gap in r²SCAN+U is usually too narrow, unless the bands are inverted, so it needn't be nearer the real one than the gap without.", "r²SCAN+U can choose the wrong magnetic order, or give one to a crystal that really has none.", "With a U, an order of the f orbitals can distort a crystal far more than it really does."], "caution": "Some of these results are doubtful; see the notes after them.", "values": {"electron_mass_mₑ": 4.1, "electron_masses_by_direction_mₑ": {"normal to the bc plane": 3.9, "along c": 4.2, "along b": 4.3}, "electron_density_of_states_mass_mₑ": 10, "effective_density_of_conduction_states_at_300_K_per_cm3": 7.9e+20, "conduction_bottom_at": "zone-boundary point k = (1, 0, 0)", "distance_to_the_next_conduction_band_of_its_spin_eV": 0.0, "distance_to_the_conduction_bottom_of_the_other_spin_eV": 0.26, "hole_mass_mₑ": 21, "hole_masses_by_direction_mₑ": {"at 7° from the normal to the bc plane": 14, "at 7° from c": 25, "along b": 30}, "hole_density_of_states_mass_mₑ": 7.0, "effective_density_of_valence_states_at_300_K_per_cm3": 4.6e+20, "valence_top_at": "Γ", "distance_to_the_next_valence_band_of_its_spin_eV": 0.0, "distance_to_the_valence_top_of_the_other_spin_eV": 2.3}, "structure": {"cell": {"a": 16.149, "b": 9.263, "c": 9.582, "beta": 124.45}, "sites": [["U", "4a", 0, 0.2494, 0], ["U", "4a", 0.2158, 0.2496, 0.6454], ["P", "4a", 0.116, 0.0333, 0.8278], ["P", "4a", 0.2479, 0.4018, 0.3313], ["P", "4a", 0.4653, 0.1184, 0.8269], ["O", "4a", 0.0482, 0.0591, 0.1725], ["O", "4a", 0.0549, 0.1345, 0.8604], ["O", "4a", 0.0598, 0.3098, 0.483], ["O", "4a", 0.1564, 0.3324, 0.178], ["O", "4a", 0.1832, 0.0656, 0.4845], ["O", "4a", 0.1876, 0.1219, 0.8016], ["O", "4a", 0.2443, 0.4326, 0.8047], ["O", "4a", 0.2458, 0.3758, 0.4899], ["O", "4a", 0.344, 0.3416, 0.361], ["O", "4a", 0.3721, 0.1907, 0.8051], ["O", "4a", 0.4644, 0.1452, 0.6698], ["O", "4a", 0.4648, 0.0421, 0.3578]], "relaxed_in": "r²SCAN+U (U = 1 eV on uranium)", "starting_structure": "a guess, made by putting other elements into another crystal's structure, and relaxing or resizing it with learned potentials"}, "ground_state": {"method": "r²SCAN+U", "program": "dft", "energy_above_hull_meV_per_atom": 0, "magnetic_order": "ferromagnetic", "kind_of_order_is_decided_in_this_method": false}, "notes_on_the_results": {"notes": ["Spin–orbit coupling, which is left out, takes much of r²SCAN+U's gap, so the real masses may be far from these, and even several times lighter.", "HSE06 puts the conduction bottom at Γ, so the electrons' masses may differ from these.", "The gap of these bands, 0.74 eV, is well under HSE06's, 1.79, so their edges may be other states than the real ones, or have other shapes.", "The remaining notes are on the crystal's structure and ground state.", "The crystal's relaxation began in space group R-3c with 34 atoms in the primitive cell, and didn't keep that symmetry.", "The magnetic order is undecided, since no other order was obtained on this structure."], "on_the_method": {"known_error": "We have no test on magnets or on bands as narrow as its electrons' and holes', whose masses depend strongly on the functional and the U, and whose real carriers often hop as small polarons."}}, "run_times": {"this_property": ["r²SCAN+U single point with band energies, 5 runs (34 atoms, 72 k-points, spin-polarised): from 1.7 min (bands at 37 k-points) to 45 min (bands at 320 k-points) on 16 vCPUs, summing to 94 min.", "BoltzTraP2, band interpolation and Boltzmann transport (34 atoms, 22 bands, 541 irreducible k-points): 7 s on 4 vCPUs (AMD EPYC).", "Together these used 25 vCPU-hours."]}}